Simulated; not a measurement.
{"formula": "C11H10N4O", "space_group": "Aea2", "property": "effective masses", "method": {"name": "r²SCAN+rVV10 without spin–orbit coupling or phonons, as the bare bands' conductivity masses, averaged over each edge's carriers at 300 K", "program": "The DFT code and BoltzTraP2 26.3.1"}, "notes": ["A carrier's mass is the harmonic mean over directions.", "The distance to the next band is the least at one k-point, among the states within 0.1 eV of the edge.", "Coordinates of k are in the reciprocal axes of the conventional cell.", "The remaining notes are on the crystal's structure and ground state.", "In a crystal of molecules, the gap in r²SCAN+rVV10 was typically 35 to 45% narrower than by G₀W₀ in our tests."], "structure": {"cell": {"a": 13.409, "b": 6.921, "c": 9.9}, "sites": [["C", "4a", 0, 0, 0], ["C", "8b", 0.0918, 0.1953, 0.4733], ["C", "8b", 0.0946, 0.1409, 0.6098], ["C", "8b", 0.1318, 0.066, 0.3792], ["C", "8b", 0.1698, 0.3502, 0.06], ["C", "8b", 0.1723, 0.3937, 0.9231], ["H", "8b", 0.0694, 0.3995, 0.3257], ["H", "8b", 0.0649, 0.2356, 0.6865], ["H", "8b", 0.128, 0.0994, 0.2725], ["H", "8b", 0.1992, 0.214, 0.0971], ["H", "8b", 0.204, 0.292, 0.8518], ["O", "4a", 0, 0, 0.1239], ["N", "8b", 0.0508, 0.3662, 0.4239], ["N", "8b", 0.1311, 0.4711, 0.1511]], "relaxed_in": "r²SCAN+rVV10", "starting_structure": "a measured one from the Crystallography Open Database"}, "values": {"electron_mass_mₑ": 4.0, "electron_masses_by_direction_mₑ": {"along c": 3.3, "along b": 4.1, "along a": 4.6}, "electron_density_of_states_mass_mₑ": 4.4, "effective_density_of_conduction_states_at_300_K_per_cm3": 2.3e+20, "conduction_bottom_at": "near k = (0, 0.09, 0)", "distance_to_the_next_conduction_band_eV": 0.0, "hole_mass_mₑ": 3.3, "hole_masses_by_direction_mₑ": {"along b": 2.3, "along a": 2.3, "along c": 37}, "hole_density_of_states_mass_mₑ": 6.7, "effective_density_of_valence_states_at_300_K_per_cm3": 4.4e+20, "valence_top_at": "near k = (0, 0.29, 0)", "distance_to_the_next_valence_band_eV": 0.0}, "ground_state": {"method": "r²SCAN+rVV10", "program": "dft", "energy_above_hull_meV_per_atom": 190, "magnetic_order": "none"}, "notes_on_the_results": {"on_the_method": {"known_error": "We have no test on crystals of molecules or on bands as narrow as its electrons' and holes', whose masses depend strongly on the functional, and whose real carriers often hop as small polarons."}}, "run_times": {"this_property": ["r²SCAN+rVV10 single point with band energies, 7 runs (52 atoms, 24 k-points): from 8 s (bands at 2 k-points) to 2.0 min (bands at 320 k-points) on 16 vCPUs (AMD EPYC), summing to 7.0 min.", "BoltzTraP2, band interpolation and Boltzmann transport (52 atoms, 8 bands, 721 irreducible k-points): 19 s on 4 vCPUs (Intel Xeon).", "Together these used 1.9 vCPU-hours."]}}